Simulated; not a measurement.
{"formula": "CsPaV2O7", "space_group": "P4/mmm", "property": "electric field gradients and quadrupole couplings", "method": {"name": "r²SCAN", "program": "dft", "known_error": "In our tests on 74 crystals, none a known magnet or with a U, 83 quadrupole couplings lay typically 10% from the measured ones, but small ones can be far off, and in four salts with nearly degenerate d orbitals Fe's Mössbauer splittings were mostly 1.6 to 3 times too large."}, "notes": ["The gradients are for atoms at rest. Vzz is the tensor's principal value of largest size. A coupling is the size of eQVzz/h, for the isotope's tabulated quadrupole moment Q (Stone, IAEA, INDC(NDS)-0833, 2021). A site's number counts its element's sites in the structure's order.", "Spin–orbit coupling is left out, which can move the gradients at and beside Pa. In our tests it moved some heavy elements' by next to nothing, and Bi's in Bi₂Se₃ by over half.", "The gradients are those of the magnetic state, whose order, uneven filling of the orbitals or slight distortion can give a site a gradient or an asymmetry that the structure's symmetry forbids. Where it makes a site's atoms differ, the largest is given. An NQR line leaves out the hyperfine field of that order, which would split it.", "The remaining notes are on the crystal's structure and ground state.", "Few compounds of Pa have been made, so a missing competing phase is likelier than usual.", "r²SCAN can choose the wrong magnetic order, or give one to a crystal that really has none."], "caution": "The crystal's structure or ground state is in some doubt; see the notes after the results.", "values": {"sites": {"Cs": {"Vzz_1e21_V_per_m2": -0.79, "asymmetry": 0.0, "isotope": "133Cs", "quadrupole_coupling_size_MHz": 0.065, "highest_NQR_line_MHz": 0.014}, "Pa": {"Vzz_1e21_V_per_m2": null}, "V": {"Vzz_1e21_V_per_m2": 0.68, "asymmetry": 0.0, "Vzz_axis": "along c (towards a neighbouring O)", "isotope": "51V", "quadrupole_coupling_size_MHz": 0.86, "highest_NQR_line_MHz": 0.184}, "O1": {"Vzz_1e21_V_per_m2": -2.51, "asymmetry": 0.0, "isotope": "17O", "quadrupole_coupling_size_MHz": 1.55, "highest_NQR_line_MHz": 0.465}, "O2": {"Vzz_1e21_V_per_m2": -3.72, "asymmetry": 0.0, "isotope": "17O", "quadrupole_coupling_size_MHz": 2.3, "highest_NQR_line_MHz": 0.69}, "O3": {"Vzz_1e21_V_per_m2": 1.48, "asymmetry": 0.58, "isotope": "17O", "quadrupole_coupling_size_MHz": 0.913, "highest_NQR_line_MHz": 0.259}}}, "structure": {"cell": {"a": 3.754, "c": 10.808}, "sites": [["Cs", "1a", 0, 0, 0], ["Pa", "1b", 0, 0, 0.5], ["V", "2h", 0.5, 0.5, 0.3053], ["O", "1d", 0.5, 0.5, 0.5], ["O", "2h", 0.5, 0.5, 0.1535], ["O", "4i", 0, 0.5, 0.3558]], "relaxed_in": "r²SCAN", "starting_structure": "a calculated one from the Alexandria database"}, "ground_state": {"method": "r²SCAN", "program": "dft", "energy_above_hull_meV_per_atom": 89, "magnetic_order": "antiferromagnetic"}, "notes_on_the_results": {"notes": ["In 10²¹ V/m², Vzz comes out as +4.41 (asymmetry 0.00) at Pa. That isn't given as a value, since the f shell may be partly filled, and this calculation can't be relied on for which of its orbitals are filled.", "By Löwdin's projections, V's d orbitals hold 3.27 electrons, and dxy + dx²−y² − (dxz + dyz)/2 − dz² is +0.34, with z along the axis of Vzz. These counts move charge from anions to cations, so they compare only between sites with like neighbours, and to about 0.03 electron. A positive imbalance makes Vzz more positive, but uneven p orbitals, which aren't counted, often outweigh it.", "The remaining notes are on the crystal's structure and ground state.", "Without a U, the gap in r²SCAN of a compound with moments on an open d shell can be several times too narrow."]}, "run_times": {"this_property": ["r²SCAN single point with electric field gradients (22 atoms, 147 k-points, spin-polarised): 22 s on 16 vCPUs (Intel Xeon).", "r²SCAN single point (22 atoms, 147 k-points, spin-polarised): 24 s on 16 vCPUs (Intel Xeon).", "Together these used 12 vCPU-minutes."]}}